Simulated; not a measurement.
{"formula": "La3Pt2Ga4", "space_group": "C2/m", "property": "relaxed structure and formation energy", "method": {"name": "r²SCAN", "program": "dft", "known_error": "On alloys and other crystals with few anions or none in our tests, it missed measured formation enthalpies by 0.05 eV per atom and volumes by 1.5% on average. Its competing phases and elements may have used any of our builds. Put on one zero, their energies agreed within 0.13 meV per atom in nine of ten, but about one magnetic run in fifty ended in another state."}, "notes": ["A learned potential took the relaxation's first steps, and DFT finished it. No distortion of lower symmetry was looked for, except any that an order of spins or orbitals brings, so the crystal may be unstable against one.", "The values with spin–orbit coupling rest on a further run, with no atom moved. All the others leave it out.", "The hull is built from a list of measured and predicted phases of these elements, in the same method. Most of those were relaxed by a learned potential and then loosely by DFT, which in a few left the potential's cell as it was.", "In our tests the cohesive energies of 22 transition metals missed by 0.4 eV per atom on average, and a compound carries its elements' errors in proportion.", "The states at the Fermi level are averaged over about 0.1 eV.", "A label such as La1 counts that element's sites, in the structure's order.", "The formation energy is relative to double hcp La, fcc Pt and α-Ga."], "structure": {"cell": {"a": 11.17, "b": 4.314, "c": 9.165, "beta": 110.35}, "sites": [["La", "2a", 0, 0, 0], ["La", "4i", 0.3893, 0, 0.3114], ["Pt", "4i", 0.3357, 0, 0.699], ["Ga", "4i", 0.1399, 0, 0.431], ["Ga", "4i", 0.2726, 0, 0.9383]], "relaxed_in": "r²SCAN", "before_relaxation": {"source": "a calculated one from the Alexandria database", "space_group": "C2/m", "cell": {"a": 10.984, "b": 4.394, "c": 9.184, "beta": 109.58}, "sites": [["La", "2a", 0, 0, 0], ["La", "4i", 0.3846, 0, 0.3089], ["Pt", "4i", 0.3381, 0, 0.6966], ["Ga", "4i", 0.1322, 0, 0.4301], ["Ga", "4i", 0.2739, 0, 0.9386]]}}, "values": {"formation_energy_eV_per_atom": -0.949, "energy_above_hull_meV_per_atom": 73, "cohesive_energy_eV_per_atom": 4.78, "band_gap_eV": 0.0, "states_at_fermi_level_per_eV_per_atom": 0.66, "unenhanced_sommerfeld_coefficient_mJ_per_K2_per_mol_of_atoms": 1.55, "density_g_per_cm3": 8.71, "volume_Å3_per_atom": 23.0, "magnetic_order": "none", "formation_energy_with_spin_orbit_eV_per_atom": -0.943, "band_gap_with_spin_orbit_eV": 0.0, "states_at_fermi_level_with_spin_orbit_per_eV_per_atom": 0.65, "dimensions_of_bonding": 3, "is_polar": false, "nearest_neighbours_Å": {"Pt–Ga": 2.52, "La–Pt": 3.11, "La–Ga": 3.21}, "neighbours": {"La1": "8 Ga (4 at 3.23, 2 at 3.28 and 2 at 3.71 Å) and 4 Pt at 3.48 Å", "La2": "3 Pt (1 at 3.11 and 2 at 3.29 Å), 8 Ga at 3.21 to 3.40 Å and 1 La at 3.48 Å", "Pt": "4 Ga (2 at 2.52, 1 at 2.53 and 1 at 2.66 Å) and 5 La (1 at 3.11, 2 at 3.29 and 2 at 3.48 Å)", "Ga1": "3 Pt (2 at 2.52 and 1 at 2.66 Å), 2 Ga at 3.18 Å and 6 La at 3.30 to 3.71 Å", "Ga2": "1 Pt at 2.53 Å, 2 Ga at 2.57 Å and 6 La (3 at 3.21, 2 at 3.23 and 1 at 3.28 Å)"}, "lowest_mixture_of_other_formulas": [{"formula": "LaPtGa", "space_group": "Pnma", "share_of_atoms": 0.667, "formation_energy_eV_per_atom": -1.123, "structure_is_from": "the Materials Project"}, {"formula": "LaGa2", "space_group": "P6/mmm", "share_of_atoms": 0.333, "formation_energy_eV_per_atom": -0.819, "structure_is_from": "the Materials Project"}], "energy_above_that_mixture_meV_per_atom": 73}, "notes_on_the_results": {"notes": ["Another structure of this formula, one from Alexandria in space group C2/m too but with its atoms arranged differently, lies 62 meV per atom below the crystal. That structure has a formation energy of −1.010 eV per atom and 22.7 Å³ per atom, and is listed with 9 atoms in its primitive cell. On its own mesh of k-points, that structure's gap is zero in r²SCAN.", "No lower state came from starting with parallel or opposed spins."]}, "run_times": {"relaxation_and_ground_state": ["The learned potential PET-MAD, first guess at the structure, which DFT may not use (9 atoms): 14 s on 4 vCPUs (Intel Xeon).", "r²SCAN single point, 3 runs (9 atoms): from 14 s (180 k-points, light settings) to 23 s (192 k-points, light settings) on 4 vCPUs (Intel Xeon), summing to 55 s.", "r²SCAN single point, 9 runs: from 6 s (9 atoms, 180 k-points, spin-polarised, light settings) to 40 s (18 atoms, 96 k-points, spin-polarised, light settings) on 16 vCPUs, summing to 2.5 min.", "r²SCAN relaxation (9 atoms, 200 k-points, 8 steps): 22 s on 16 vCPUs (Intel Xeon).", "r²SCAN single point with band energies (9 atoms, 240 k-points, bands at 314 k-points): 20 s on 16 vCPUs (Intel Xeon).", "r²SCAN single point with density of states (9 atoms, 98 k-points, 784-point k-mesh for the density of states): 9 s on 16 vCPUs (Intel Xeon).", "r²SCAN+SOC single point with density of states (9 atoms, 98 k-points, 784-point k-mesh for the density of states): 55 s on 16 vCPUs (Intel Xeon).", "Together these used 72 vCPU-minutes."]}}